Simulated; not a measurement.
{"formula": "K2NaMnO4", "space_group": "Fddd", "property": "magnetic ground state among collinear orders", "method": {"name": "r²SCAN+U (U = 1.7 eV on Mn)", "program": "dft", "known_error": "On oxides and halides with a U in our tests, it told rightly whether a magnet has a net moment or is an antiferromagnet in 158 of 184, missed measured ordered moments by 0.3 μB on average, and gave an order to 10 of 11 that really have none. Its competing phases and elements may have used one too. Put on one zero, their energies agreed within 0.13 meV per atom in nine of ten, but about one magnetic run in fifty ended in another state."}, "notes": ["The moments are spins alone, and a site's is that within a sphere whose radius is about 0.4 of its atom's shortest bond.", "A label such as O1 counts that element's sites, in the structure's order.", "In our tests on oxides, the gap in r²SCAN with a U missed measured ones by 0.5 eV on average, and was about as often too wide as too narrow."], "caution": "Some of these results are doubtful; see the notes after them.", "structure": {"origin_choice": 2, "cell": {"a": 10.355, "b": 11.293, "c": 17.022}, "sites": [["K", "16e", 0.3052, 0.125, 0.125], ["K", "16g", 0.125, 0.125, 0.5148], ["Na", "16g", 0.125, 0.125, 0.283], ["Mn", "16f", 0.125, 0.3819, 0.125], ["O", "32h", 0.0066, 0.03, 0.3811], ["O", "32h", 0.1157, 0.2947, 0.2058]], "relaxed_in": "r²SCAN+U (U = 1.7 eV on Mn)", "starting_structure": "a calculated one from the Materials Project"}, "values": {"magnetic_order": "antiferromagnetic", "kind_of_order_is_decided_in_this_method": false, "net_moment_μB_per_formula_unit": 0.0, "site_moments_μB": {"Mn": [1.54, -1.54], "O1": [0.03, -0.03]}, "list_of_orders": [{"order": "the ground state's order (spins opposed in all of the Mn–Mn pairs at 5.18 Å, all at 5.49 Å and none at 5.65 Å)", "energy_meV_per_magnetic_atom": -0.1}, {"order": "parallel spins", "energy_meV_per_magnetic_atom": 0}, {"order": "spins opposed in all of the Mn–Mn pairs at 5.18 Å, all at 5.49 Å and half at 5.65 Å", "energy_meV_per_magnetic_atom": 0.1}, {"order": "spins opposed in half of the Mn–Mn pairs at 5.18 Å, half at 5.49 Å and all at 5.65 Å", "energy_meV_per_magnetic_atom": 0.1}]}, "ground_state": {"method": "r²SCAN+U", "program": "dft", "energy_above_hull_meV_per_atom": 0}, "notes_on_the_results": {"notes": ["By their coarse meshes of k-points, the list's energies can be several meV off.", "The lowest orders that were compared lie within 1 meV per magnetic atom of each other, so in this method the crystal would order only below about 10 K, if at all, unless other pairs of spins couple more strongly.", "The magnetic order is undecided, since the lowest states are too close to rank with confidence. One of them has a net moment of 2.0 μB per formula unit, and the values are for another. Spins are opposed in all of the Mn–Mn pairs at 5.18 Å and in all at 5.49 Å. The spins form (111) layers 1.6 to 1.8 Å apart, two up and two down.", "This is the lowest state found from 12 collinear starts. The list's distances and energies, per Mn, are from rougher runs with fewer k-points, on the structure relaxed from parallel spins. With the full k-points, and relaxed only where that promised a gain, this state lies 0.1 meV per Mn below parallel spins. Relaxing this order promised next to no gain, so its structure is the one to which the parallel start relaxed. The gap depends on the order: in r²SCAN+U and on the same k-points, another state, with a net moment of 2.0 μB per formula unit, has a gap that is 0.32 eV narrower. The list leaves out further states, from +0.2 up.", "The electrons with a U may settle in several states, and this is the lowest that a search found in this cell."]}}